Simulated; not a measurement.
{"formula": "Y6SnAs3S2", "space_group": "C2/m", "property": "relaxed structure and formation energy", "method": {"name": "r²SCAN", "program": "dft", "known_error": "On compounds other than oxides and halides in our tests, it missed measured formation enthalpies by 0.06 eV per atom and volumes by 1.6% on average. Its competing phases and elements may have used any of our builds. Put on one zero, their energies agreed within 0.13 meV per atom in nine of ten, but about one magnetic run in fifty ended in another state."}, "notes": ["A learned potential took the relaxation's first steps, and DFT finished it. No distortion of lower symmetry was looked for, except any that an order of spins or orbitals brings, so the crystal may be unstable against one.", "The values with spin–orbit coupling rest on a further run, with no atom moved. All the others leave it out.", "The hull is built from a list of measured and predicted phases of these elements, in the same method. Most of those were relaxed by a learned potential and then loosely by DFT, which in a few left the potential's cell as it was.", "In our tests the cohesive energies of 22 transition metals missed by 0.4 eV per atom on average, and a compound carries its elements' errors in proportion.", "The states at the Fermi level are averaged over about 0.1 eV.", "A label such as Y1 counts that element's sites, in the structure's order.", "Our list of phases has no other structure of this formula, so none was compared."], "values": {"formation_energy_eV_per_atom": -1.801, "energy_above_hull_meV_per_atom": 44, "cohesive_energy_eV_per_atom": 5.34, "band_gap_eV": 0.0, "states_at_fermi_level_per_eV_per_atom": 0.23, "unenhanced_sommerfeld_coefficient_mJ_per_K2_per_mol_of_atoms": 0.54, "density_g_per_cm3": 5.31, "volume_Å3_per_atom": 24.52, "magnetic_order": "none", "formation_energy_with_spin_orbit_eV_per_atom": -1.803, "band_gap_with_spin_orbit_eV": 0.0, "states_at_fermi_level_with_spin_orbit_per_eV_per_atom": 0.23, "dimensions_of_bonding": 3, "is_polar": false, "nearest_neighbours_Å": {"Y–As": 2.83, "Y–S": 2.83, "Y–Sn": 2.97}, "neighbours": {"Y1": "3 S (1 at 2.83 and 2 at 2.89 Å) and 3 As (2 at 2.87 and 1 at 2.91 Å) [YS₃As₃ octahedron]", "Y2": "3 As (1 at 2.83 and 2 at 2.92 Å), 2 S at 2.95 Å and 1 Sn at 2.98 Å", "Y3": "3 As (2 at 2.84 and 1 at 2.94 Å), 1 S at 2.95 Å and 2 Sn at 2.97 Å [YAs₃S, with angles of 90, 91, 92 and 178°]", "Sn": "6 Y (4 at 2.97 and 2 at 2.98 Å) [octahedron, angles 87 to 93°]", "As1": "6 Y (4 at 2.84 and 2 at 2.91 Å)", "As2": "6 Y at 2.83 to 2.94 Å", "S": "6 Y (1 at 2.83, 2 at 2.89 and 3 at 2.95 Å)"}, "shortest_distances_of_other_pairs_Å": {"Y–Y": 3.94}, "lowest_mixture_of_other_formulas": [{"formula": "Y3As2S", "space_group": "Immm", "share_of_atoms": 0.75, "formation_energy_eV_per_atom": -2.009, "structure_is_from": "Alexandria"}, {"formula": "Y5Sn3S", "space_group": "P6_3/mcm", "share_of_atoms": 0.164, "formation_energy_eV_per_atom": -1.273, "structure_is_by_analogy": true}, {"formula": "Y5S6", "space_group": "C2/m", "share_of_atoms": 0.043, "formation_energy_eV_per_atom": -2.368, "structure_is_from": "Alexandria"}, {"formula": "YSn2", "space_group": "Cmcm", "share_of_atoms": 0.043, "formation_energy_eV_per_atom": -0.639, "structure_is_from": "the Materials Project"}], "energy_above_that_mixture_meV_per_atom": 44}, "structure": {"cell": {"a": 17.901, "b": 4.088, "c": 8.259, "beta": 103.24}, "sites": [["Y", "4i", 0.1669, 0, 0.5854], ["Y", "4i", 0.1708, 0, 0.0839], ["Y", "4i", 0.4986, 0, 0.738], ["Sn", "2a", 0, 0, 0], ["As", "2c", 0, 0, 0.5], ["As", "4i", 0.333, 0, 0.1701], ["S", "4i", 0.3296, 0, 0.6594]], "relaxed_in": "r²SCAN", "before_relaxation": {"source": "a calculated one from the Alexandria database", "space_group": "C2/m", "cell": {"a": 17.915, "b": 4.085, "c": 8.291, "beta": 103.09}, "sites": [["Y", "4i", 0.1672, 0, 0.5852], ["Y", "4i", 0.1717, 0, 0.0859], ["Y", "4i", 0.4979, 0, 0.736], ["Sn", "2a", 0, 0, 0], ["As", "2c", 0, 0, 0.5], ["As", "4i", 0.334, 0, 0.1693], ["S", "4i", 0.3298, 0, 0.6599]]}}, "notes_on_the_results": {"notes": ["Through its 3 As and 3 S, Y1 shares edges with 12 Y, and corners with 6 Y (Y–S/As–Y 178 to 180°). Through its 3 As and 2 S, Y2 shares edges with 8 Y, and corners with 9 Y (Y–S/As–Y 91 to 180°). Through its 3 As and 1 S, Y3 shares edges with 5 Y, and corners with 10 Y (Y–As/S–Y 91 to 180°). That count leaves out Sn.", "The formation energy is relative to hcp Y (ferromagnetic in r²SCAN, unlike the real metal; the moments lower that metal by about 40 meV per Y atom), grey Sn, black As (not its usual form) and orthorhombic S₈.", "No lower state came from starting with parallel spins."]}, "run_times": {"relaxation_and_ground_state": ["The learned potential PET-MAD, first guess at the structure, which DFT may not use (12 atoms): 10 s on 4 vCPUs (AMD EPYC).", "r²SCAN single point, 2 runs (12 atoms): 13 s (135 k-points, light settings) and 17 s (36 k-points, spin-polarised) on 4 vCPUs (AMD EPYC).", "r²SCAN single point, 3 runs (12 atoms): from 10 s (135 k-points, spin-polarised, light settings) to 11 s (288 k-points) on 16 vCPUs (AMD EPYC), summing to 31 s.", "r²SCAN relaxation (12 atoms, 162 k-points, 4 steps): 13 s on 16 vCPUs (AMD EPYC).", "r²SCAN single point with band energies (12 atoms, 160 k-points, bands at 225 k-points): 16 s on 16 vCPUs (AMD EPYC).", "r²SCAN single point with density of states (12 atoms, 80 k-points, 640-point k-mesh for the density of states): 14 s on 16 vCPUs (AMD EPYC).", "r²SCAN+SOC single point with density of states (12 atoms, 80 k-points, 640-point k-mesh for the density of states): 65 s on 16 vCPUs (AMD EPYC).", "Together these used 40 vCPU-minutes."]}}